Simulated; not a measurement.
{"formula": "C4H14F5N2Sc", "space_group": "Ibam", "property": "Seebeck coefficient against doping and temperature", "of": {"carriers": "holes"}, "method": {"name": "Boltzmann equation at a constant relaxation time, on HSE06's bands with spin–orbit coupling", "program": "The DFT code and BoltzTraP2 26.3.1", "known_error": "In our only tests with gaps over 1 eV in r²SCAN, on three oxides and TiCoSb, whose gaps reach 2.2 eV, it fell short of all 14 measured coefficients, typically by a third. Our tests had bands that were fitted to HSE06's levels at fewer k-points."}, "notes": ["Each mass is that of one parabolic band with as many holes and the same conductivity or Seebeck coefficient.", "The values without an axis are for grains of all orientations side by side.", "While one sign of carrier conducts, the coefficient depends on how the relaxation time changes with energy, and not on its length. The second set of values has scattering in proportion to the density of states, which in doped crystals missed measurements by more, nearly always falling short, and sometimes had the wrong sign.", "Doping only moves the Fermi level in the static crystal's bands, which is crude at 10²¹ per cm³. Phonon drag and polarons are left out, and whether the crystal can be so doped or so heated isn't calculated.", "The remaining notes are on the crystal's structure and ground state.", "The gap in r²SCAN+rVV10 is typically 20 to 30% too narrow, by our tests."], "caution": "Some of these results are doubtful; see the notes after them.", "structure": {"cell": {"a": 9.098, "b": 11.274, "c": 8.245}, "sites": [["N", "8j", 0.2127, 0.2837, 0], ["H", "8j", 0.2041, 0.1936, 0], ["H", "16k", 0.0066, 0.3046, 0.1075], ["H", "16k", 0.1386, 0.5, 0.1065], ["H", "16k", 0.2309, 0.1887, 0.3967], ["Sc", "4a", 0, 0, 0.25], ["C", "8j", 0.064, 0.3373, 0], ["C", "8j", 0.0757, 0.4714, 0], ["F", "4c", 0, 0, 0], ["F", "16k", 0.1551, 0.1258, 0.2412]], "relaxed_in": "r²SCAN+rVV10", "starting_structure": "a measured one from the Crystallography Open Database"}, "values": {"net_doping_per_cm3": [1e+18, 1e+19, 1e+20, 1e+21], "seebeck_coefficient_microvolt_per_K": {"300 K": [782, 584, 385, 188], "600 K": [821, 623, 424, 222], "900 K": [832, 633, 434, 232]}, "seebeck_coefficient_with_scattering_by_density_of_states_microvolt_per_K": {"300 K": [809, 610, 413, 222], "600 K": [864, 665, 467, 266], "900 K": [864, 666, 467, 263]}, "seebeck_coefficient_by_axis_microvolt_per_K": {"a": {"300 K": [853, 654, 456, 256], "600 K": [866, 668, 469, 263], "900 K": [860, 662, 463, 257]}, "b": {"300 K": [731, 532, 333, 131], "600 K": [775, 577, 378, 178], "900 K": [805, 607, 408, 209]}, "c": {"300 K": [758, 559, 360, 158], "600 K": [784, 586, 387, 183], "900 K": [797, 599, 400, 196]}}, "conductivity_over_relaxation_time_1e18_per_ohm_m_s": {"300 K": [0.0028, 0.028, 0.27, 2.6], "600 K": [0.0025, 0.025, 0.25, 2.5], "900 K": [0.0023, 0.023, 0.23, 2.2]}, "conductivity_over_relaxation_time_by_axis_1e18_per_ohm_m_s": {"a": {"300 K": [0.0023, 0.023, 0.24, 2.6], "600 K": [0.0035, 0.035, 0.35, 3.7], "900 K": [0.0037, 0.037, 0.37, 3.8]}, "b": {"300 K": [0.00075, 0.0075, 0.073, 0.6], "600 K": [0.00045, 0.0045, 0.045, 0.4], "900 K": [0.00034, 0.0034, 0.034, 0.31]}, "c": {"300 K": [0.0052, 0.052, 0.52, 4.7], "600 K": [0.0037, 0.037, 0.36, 3.3], "900 K": [0.0028, 0.028, 0.28, 2.6]}}, "fermi_level_below_the_valence_band_top_eV": {"300 K": [-0.18, -0.13, -0.07, 0.0], "600 K": [-0.4, -0.29, -0.17, -0.04], "900 K": [-0.63, -0.45, -0.27, -0.08]}, "conductivity_mass_in_electron_masses": {"300 K": [10, 10, 10, 11], "600 K": [11, 11, 11, 11], "900 K": [12, 12, 12, 13]}, "seebeck_mass_in_electron_masses": {"300 K": [9.3, 9.3, 9.3, 8.7], "600 K": [6.3, 6.3, 6.3, 5.8], "900 K": [4.6, 4.6, 4.5, 4.2]}, "highest_power_factor_over_relaxation_time_1e10_W_per_m_K2_s": {"300 K": 9.3, "600 K": 12, "900 K": 12}, "doping_at_that_power_factor_per_cm3": {"300 K": 1e+21, "600 K": 1e+21, "900 K": 1e+21}, "seebeck_coefficient_at_that_power_factor_microvolt_per_K": {"300 K": 188, "600 K": 222, "900 K": 232}, "gap_of_these_bands_eV": 8.81}, "ground_state": {"method": "r²SCAN+rVV10", "program": "dft", "energy_above_hull_meV_per_atom": 45, "magnetic_order": "none"}, "notes_on_the_results": {"notes": ["The holes are so heavy that they may hop rather than move in bands, which the calculation assumes.", "HSE06's levels were calculated at every k-point. A rough fit to them, from r²SCAN's bands, served only to choose the first of those k-points.", "The bands have a gap of 8.81 eV, against a gap of 7.25 eV in r²SCAN with spin–orbit coupling.", "Within 0.3 eV of their top, the valence bands have maxima at the zone-boundary point k = (0, 1, 0) (one valley) and at the zone-boundary point k = (0, 0.5, 0.5) (one valley, 0.06 eV lower). Here k is in the reciprocal axes of the conventional cell. Valleys with a barrier of under 15 meV between them count as one. Where two bands cross, the interpolation can make the crossing look like a valley.", "The sums count the calculated bands' states within 1.2 eV of the band edges, with BoltzTraP2's limit on the Fermi function's argument (fd._FD_XMAX) set to 60. For the second set, our script finds the mean squared velocity at each energy in bins of 0.005 meV, on up to eight randomly shifted k-meshes.", "BoltzTraP2 interpolated the bands from 109 k-points that symmetry leaves distinct, and misses further points near the edges by about 1 meV. As a check, the sums were repeated with those further points in the interpolation, with other random shifts. That changes the given tables of Seebeck coefficients and conductivities by 1% or less, with a coefficient's size taken as at least 86 μV/K and at most 500.", "The highest power factor is sought among the dopings of 10¹⁷ to 10²¹ per cm³ that give the coefficient the carriers' own sign, and leave the Fermi level within 0.5 eV of the gap. At 300, 600 and 900 K it is still rising at one of those limits."]}, "run_times": {"this_property": ["r²SCAN single point (52 atoms, 3×3×3 k-mesh): 13 s on 4 vCPUs (AMD EPYC).", "r²SCAN single point (52 atoms, 96 k-points): 10 s on 16 vCPUs (AMD EPYC).", "r²SCAN single point with band energies, 2 runs (52 atoms, 3×3×3 k-mesh): 10 s (bands at 28 k-points) and 12 s (bands at 56 k-points) on 16 vCPUs (AMD EPYC).", "r²SCAN+SOC single point with band energies, 6 runs (52 atoms, 3×3×3 k-mesh): from 15 s (bands at 5 k-points) to 1.8 min (bands at 59 k-points) on 16 vCPUs, summing to 4.3 min.", "Gaussian-process model of a hybrid's correction to the bands, 5 runs: 1 to 3 s each on 4 vCPUs (AMD EPYC), summing to 11 s.", "HSE06+SOC single point with band energies, 4 runs (52 atoms, 2×2×2 k-mesh, light settings): from 1.8 min (bands at 12 k-points) to 3.1 min (bands at 18 k-points) on 32 vCPUs (Intel Xeon), summing to 10 min.", "HSE06+SOC single point with band energies, 4 runs (52 atoms, 2×2×2 k-mesh, light settings): from 83 s (bands at 4 k-points) to 29 min (bands at 71 k-points) on 32 vCPUs (Intel Xeon), summing to 81 min.", "BoltzTraP2, band interpolation and Boltzmann transport, 2 runs (52 atoms, 32 bands): 52 s (109 irreducible k-points) and 55 s (141 irreducible k-points) on 4 vCPUs (AMD EPYC).", "BoltzTraP2, band interpolation and search for valleys (52 atoms, 32 bands, 109 irreducible k-points): 3 s on 4 vCPUs (AMD EPYC).", "Together these used 50 vCPU-hours."]}}